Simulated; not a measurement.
{"formula": "La2ZnSe", "space_group": "Cmcm", "property": "electric field gradients and quadrupole couplings", "method": {"name": "r²SCAN+rVV10", "program": "dft", "known_error": "In our tests on 74 crystals, none a known magnet or with a U, 83 quadrupole couplings lay typically 10% from the measured ones, but small ones can be far off, and in four salts with nearly degenerate d orbitals Fe's Mössbauer splittings were mostly 1.6 to 3 times too large."}, "notes": ["The gradients are for atoms at rest. Vzz is the tensor's principal value of largest size. A coupling is the size of eQVzz/h, for the isotope's tabulated quadrupole moment Q (Stone, IAEA, INDC(NDS)-0833, 2021). A site's number counts its element's sites in the structure's order.", "The gradients are those of the magnetic state, whose order, uneven filling of the orbitals or slight distortion can give a site a gradient or an asymmetry that the structure's symmetry forbids. Where it makes a site's atoms differ, the largest is given. An NQR line leaves out the hyperfine field of that order, which would split it.", "The remaining notes are on the crystal's structure and ground state.", "r²SCAN+rVV10 can give a metal moments that are too large, or that the real one lacks, and can choose the wrong order."], "caution": "Some of these results are doubtful; see the notes after them.", "values": {"sites": {"La1": {"Vzz_1e21_V_per_m2": -2.28, "asymmetry": 0.84, "Vzz_axis": "along b (towards a neighbouring Se)", "isotope": "139La", "quadrupole_coupling_size_MHz": 11.3, "highest_NQR_line_MHz": 2.25}, "La2": {"Vzz_1e21_V_per_m2": 1.85, "asymmetry": 0.58, "Vzz_axis": "along a", "isotope": "139La", "quadrupole_coupling_size_MHz": 9.19, "highest_NQR_line_MHz": 1.9}, "Zn": {"Vzz_1e21_V_per_m2": 4.86, "asymmetry": 0.58, "isotope": "67Zn", "quadrupole_coupling_size_MHz": 14.3, "highest_NQR_line_MHz": 4.07}, "Se": {"Vzz_1e21_V_per_m2": 1.38, "asymmetry": 0.85}}}, "structure": {"cell": {"a": 4.184, "b": 24.428, "c": 4.422}, "sites": [["La", "4c", 0, 0.0682, 0.25], ["La", "4c", 0, 0.3159, 0.25], ["Zn", "4c", 0, 0.4651, 0.25], ["Se", "4c", 0, 0.1923, 0.25]], "relaxed_in": "r²SCAN+rVV10", "starting_structure": "a calculated one from the Alexandria database"}, "ground_state": {"method": "r²SCAN+rVV10", "program": "dft", "energy_above_hull_meV_per_atom": 47, "magnetic_order": "antiferromagnetic"}, "notes_on_the_results": {"notes": ["At La1, a coarser mesh of k-points changes the gradient by 7%.", "At Zn and Se, a coarser mesh of k-points may change the gradient by up to a quarter, or by 0.04 × 10²¹ V/m² where it is small.", "Where the asymmetry is near 1, Vzz's sign and axis say little."]}, "run_times": {"this_property": ["r²SCAN+rVV10 single point with electric field gradients, 2 runs (16 atoms, spin-polarised): 86 s (252 k-points) and 1.8 min (432 k-points) on 16 vCPUs (AMD EPYC)."]}}